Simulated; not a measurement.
{"fragment": "CH2CHCHCCCH2", "formula": "C6H6", "face": "IrAl(110)", "about": "Part of a network of reactions for the thermal atomic layer deposition of IrAl on itself. The slab was cut from the crystal at rev-vdW-DF2's lattice (a = 3.006 Å), and is 6.5 Å thick, with its lowest 50% of atoms held and Al and Ir outermost. In rev-vdW-DF2 it had the lowest surface energy, by only 1 to 3%, of 8 endings of 5 low-index faces that aren't polar, each in its smallest cell, at chemical potentials midway between those of the film's equilibria with its two neighbouring solids. In rev-vdW-DF2's tests of this slab with Cl, CO and an adatom, a finer k-mesh than the energies' moved an energy of adsorption by up to 0.04 eV (2.2%), a wider cell (where the site was the same) by 0.02 eV (1.0%), and more held layers by 0.08 eV (4.1%), where the percentages are of those energies' mean size.", "method": "Plane-wave PAW DFT. rev-vdW-DF2 made the structures and vibrations, from starts that learned potentials proposed, and r²SCAN+rVV10, optB88-vdW and RPBE are single points on those structures. optB88-vdW is close kin to rev-vdW-DF2, so their agreement shows little, and RPBE has no dispersion, so it binds large fragments too weakly. A star marks what is adsorbed. Each fragment is alone in its cell on a clean face, where a film that grows is crowded and rough. Energies are electronic, with no zero-point energy unless they say so. The slab is Al32Ir32, with its lowest 32 atoms held, in a cell of 1.02 nm² by 22.5 Å, with a dipole correction. Its k-mesh is 2×2 shifted for structures and 3×3 for energies, which are extrapolated from a Gaussian smearing of 0.2 eV. Each energy had a search for lower electronic states. rev-vdW-DF2's also tested for a magnet, and the other methods have spin only where it found one. Free molecules and solids were relaxed in rev-vdW-DF2 too, in cells and meshes of their own, and each method has one cutoff for them and the slab. Atoms count as bonded within 1.22 times the sum of their covalent radii plus 0.1 Å, and hollows of different stacking aren't told apart. Wavenumbers are with the slab held still, so by the reduced mass the stretch of a bond to one of its atoms is too low, by up to about half where that atom is much the lighter.", "search": "The learned potential PET-MAD relaxed 64 starts, which were made by docking it at random sites. It then tried 32 changes to the lowest. Another learned potential relaxed 96 more starts. DFT relaxed 4 of the proposed structures.", "known_errors": ["Against 9 binding energies of H, O and small molecules on Ru, Rh and Ir, derived from measurements, the mean absolute error was 0.33 eV (29% of the mean size) in rev-vdW-DF2, 0.49 (43%) in r²SCAN+rVV10, 0.33 (29%) in optB88-vdW and 0.29 (25%) in RPBE. In rev-vdW-DF2, all of them were too strong. RPBE's error is mostly that of NH₃ and two alkanes, which it binds too weakly or not at all. In rev-vdW-DF2, 7 differences between them of over 0.2 eV (0.61 on average) were 25% off, and 100% had the right sign. So rev-vdW-DF2 missed our pass mark (0.2 eV and 25%, with differences under 50% off and 85% right in sign). Trends between faces are barely tested. No measured case had a halogen, a precursor or a large ligand, or was on Mo or a compound.", "A random 75 early fragments were searched again, about three times as hard and from another seed. In rev-vdW-DF2 that found a state over 0.1 eV lower (3% of a mean formation energy) in 6 of them, by at most 0.8 eV. The larger ones among them had had about 50 to 65 starts on PET-MAD, where later ones have 112."], "first_starts_that_became_something_else_on_PET-MAD": {"cyclo[C(CH2)CCHCHCH2]*": 1}, "adsorption_energy_eV": {"reaction": "CH2CHCHCCCH2(g) → CH2CHCHCCCH2*", "rev-vdW-DF2": -3.45, "r²SCAN+rVV10": -4.04, "optB88-vdW": -3.09, "RPBE": -1.84, "range": "2.20 eV, 71% of their mean size (0.95 eV without RPBE)", "signs": "agree"}, "formation_energy_eV": {"reaction": "6 CH4(g) → CH2CHCHCCCH2* + 9 H2(g)", "rev-vdW-DF2": 5.9, "r²SCAN+rVV10": 6.37, "optB88-vdW": 6.13, "RPBE": 7.94, "range": "2.04 eV, 31% of their mean size (0.47 eV without RPBE)", "signs": "agree"}, "desorption": {"about": "Whole, by detailed balance with an ideal gas, assuming that every collision sticks with no barrier, on 15 sites a nm². It may react sooner. The adsorbate's atoms vibrate harmonically on a rigid slab, with imaginary modes and those under 50 cm⁻¹ raised to that, which understates the entropy of what is loosely bound.", "°C": [200, 300, 400], "rev-vdW-DF2_zero_point_change_on_adsorbing_eV": 0.07, "free_energy_of_adsorption_at_10_Pa_eV": {"rev-vdW-DF2": [-1.83, -1.5, -1.16], "r²SCAN+rVV10": [-2.42, -2.09, -1.75], "optB88-vdW": [-1.47, -1.14, -0.81], "RPBE": [-0.21, 0.12, 0.45]}, "log10_rate_constant_per_s": {"rev-vdW-DF2": [-15.5, -9.2, -4.8], "r²SCAN+rVV10": [-21.8, -14.4, -9.3], "optB88-vdW": [-11.7, -6.1, -2.2], "RPBE": [1.7, 5.0, 7.3], "range": [23.5, 19.4, 16.6], "range_without_RPBE": [10.1, 8.3, 7.1]}}, "in_rev-vdW-DF2": {"bonded": "C to 1 Ir (×4); C to 2 Al and 1 Ir (×2)", "bonds_to_the_slab_Å": {"C1–Ir(s)": [2.2], "C4–Ir(s)": [2.08], "C4–Al(s)": [2.3, 2.45], "C5–Ir(s)": [2.08], "C5–Al(s)": [2.27, 2.49], "C6–Ir(s)": [2.19], "C8–Ir(s)": [2.29], "C10–Ir(s)": [2.21]}, "own_bonds_Å": {"C1–C4": 1.43, "C4–C5": 1.35, "C5–C6": 1.44, "C6–C8": 1.49, "C8–C10": 1.43}, "bader_charge_e": -0.94, "bader_charges_e": {"C1": -0.07, "C4": -0.44, "C5": -0.45, "C6": -0.04, "C8": -0.08, "C10": -0.13}, "work_function_eV": {"clean": 5.22, "with_it": 4.19}, "d_band_centre_of_the_bonded_atoms_when_clean_eV": -1.69, "largest_move_of_a_slab_atom_Å": 0.27, "wavenumbers_cm-1": "136 151 187 242 282 324 357 360 401 419 504 597 641 717 766 788 839 885 907 914 958 986 1050 1136 1183 1284 1347 1387 1450 1654 2991 3009 3020 3050 3090 3090", "poses_and_their_eV_above_it_on_the_structures_mesh": [["C to 1 Ir (×4); C to 2 Al and 1 Ir (×2)", 0.0], ["C to 1 Ir (×3); C to 1 Al (×2); C to 1 Al and 1 Ir", 0.08], ["C to 1 Ir (×3); C to 1 Al and 1 Ir; C to 1 Al", 0.14]], "structure_Å": "C1 0.00 0.00 2.09; H2 0.83 0.58 2.49; H3 -0.27 -0.89 2.66; C4 -1.05 0.68 1.40; C5 -2.10 1.53 1.37; C6 -2.96 2.52 1.97; H7 -3.74 2.22 2.66; C8 -2.48 3.93 2.04; H9 -3.22 4.63 2.46; C10 -1.11 4.30 2.09; H11 -0.85 5.26 2.53; H12 -0.36 3.52 2.28; Ir(s) 0.04 -0.26 -0.10; Al(s) -2.64 -0.40 -0.12; Al(s) -0.66 2.26 -0.23; Ir(s) -3.36 2.17 -0.16; Ir(s) -1.72 4.62 -0.01"}, "run_times": ["a search for a fragment's poses with the learned potential PET-MAD (76 atoms): 167 s on 16 vCPUs (AMD EPYC).", "relaxations with a learned potential, and not DFT (76 atoms): 26 s on one shared H100.", "rev-vdW-DF2 relaxation of a slab, 5 runs (64 to 76 atoms): 18 to 80 s each on 16 vCPUs (AMD EPYC).", "rev-vdW-DF2 single point on a slab, with a search for lower electronic states, 4 runs (64 to 76 atoms): 18 to 190 s each on 16 vCPUs (AMD EPYC).", "r²SCAN+rVV10 single point on a slab, with a search for lower electronic states, 2 runs (64 to 76 atoms): 67 to 75 s each on 16 vCPUs (AMD EPYC).", "optB88-vdW single point on a slab, with a search for lower electronic states, 2 runs (64 to 76 atoms): 24 to 35 s each on 16 vCPUs (AMD EPYC).", "RPBE single point on a slab, with a search for lower electronic states, 2 runs (64 to 76 atoms): 18 to 20 s each on 16 vCPUs (AMD EPYC).", "rev-vdW-DF2 force constants of an adsorbate by finite differences in the DFT code, 2 runs (76 atoms): 287 to 373 s each on 16 vCPUs (AMD EPYC)."]}